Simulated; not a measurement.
{"formula": "FeSn3", "space_group": "Cmce", "property": "a calculation that gave no result", "of": {"calculation": "magnetocrystalline anisotropy", "settings": {"functional": "r2SCAN", "self-consistent": false}}, "method": {"name": "magnetocrystalline anisotropy, for the crystal as relaxed in r²SCAN", "program": "dft"}, "notes": ["The remaining notes are on the crystal's structure and ground state.", "r²SCAN puts the magnetic metals Cr, Fe and Co too low in energy beside many of their compounds, so one that has been made can seem unstable, most of all where that element is among its competing phases. r²SCAN puts grey tin, the reference for Sn, about 0.1 eV per atom too far below white tin, the metal (against the real difference in Mehl et al., arXiv:2010.07168). So a metal's formation energy can be about 0.1 eV too high for each Sn atom, as our fit to measured intermetallics also finds, with a wide scatter. That changes its energy above the hull only where elemental Sn is a competing phase.", "r²SCAN can give a metal moments that are too large, or that the real one lacks, and can choose the wrong order."], "caution": "The crystal's structure or ground state is in some doubt; see the notes after the results.", "structure": {"cell": {"a": 17.65, "b": 6.434, "c": 6.437}, "sites": [["Fe", "8d", 0.0721, 0, 0], ["Sn", "8f", 0, 0.1571, 0.343], ["Sn", "16g", 0.1646, 0.238, 0.7358]], "relaxed_in": "r²SCAN", "starting_structure": "a calculated one from the Open Quantum Materials Database"}, "ground_state": {"method": "r²SCAN", "program": "dft", "energy_above_hull_meV_per_atom": 160, "magnetic_order": "ferromagnetic"}, "notes_on_the_results": {"notes": ["The anisotropy is not settled, since the spins' response to spin–orbit coupling comes out unstable. An unstable response may be the method's fault, or the calculated collinear order may be no minimum.", "The remaining notes are on the crystal's structure and ground state.", "The crystal's relaxation moved far from the starting structure."]}, "run_times": {"this_calculation": ["r²SCAN single point with force-theorem magnetic anisotropy, stopped by an error, 3 runs (16 atoms, 162 k-points, spin-polarised): 64 s to 4.9 min each on 16 vCPUs (AMD EPYC), summing to 7.7 min."]}}